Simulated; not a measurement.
{"material": "amorphous Ba₃₀Si₃₀Zr₂₂La₁₈ oxide", "family": "optical oxide films and glasses", "design": {"base": "Ba", "second": "La", "second_percent": 18, "third": "Zr", "third_percent": 22, "fourth": "Si", "fourth_percent": 30}, "nominal_atomic_percent": {"Ba": 11.49, "La": 6.9, "O": 61.69, "Si": 11.49, "Zr": 8.43}, "method": "The learned potential PET-MAD-S 1.6 cooled 6 melts of about 100 atoms (starting temperature 4100 to 4300 K) at 90 to 96 K/ps, with its pressure corrected to DFT's, to 45% of their starting temperature, and then to 300 K in a few ps. r²SCAN+rVV10 then relaxed each glass's atoms and volume at 0 K. Springs kept the hot anions from pairing. So fast a quench leaves more disorder than a real glass has, and the composition may really crystallise or unmix. VASP then calculated the cells in r²SCAN+rVV10 at one k-point, without spin. A cell counts as relaxed if no force is over 0.15 eV/Å. A learned potential proposes how the ions follow a strain or a field, and directions in which it slides are pinned. That can leave one cell's modulus a fifth too high. The moduli are Voigt's averages, an upper bound. Neighbours are counted within 1.32 times the cation's usual distance to its three nearest anions, and their means are over the cations. The mean bond length averages each kind of bond's median. The formation energy is from the elements' crystals and molecules, whose runs had their own cutoff and k-meshes, with no correction. The electrons' responses are plain r²SCAN's. The spectrum is of independent electrons on a finer mesh, with the empty bands raised by HSE06's shift. Tauc's line is fitted where α is 30,000 to 200,000 per cm, and no gap is given where it ends well below the cells' lowest transitions. The index is at 633 nm, from ε∞ in a finite field, with that spectrum's dispersion.", "check_against_measurements": {"summary": "Against measurements on dense films and bulk glasses of oxides and oxynitrides, this method's mean error, and its root-mean-square error in a change, were: density 1% low and 5% (45 cases); Young's modulus 18% low and 21% (29 cases); index 1% high and 3% (34 cases); dielectric constant κ 3% low and 37% (76 cases); Tauc gap 13% low and 23% (31 cases, and 1 with no value). Over amorphous materials of all sorts, they were 1% high and 2% for 50 bond lengths, and 1% high and 13% for 53 coordination numbers. No formation energy or thermal conductivity was compared.", "properties": {"density": {"bar": "met", "least_change_taken_as_resolved": "12%"}, "Young's modulus": {"bar": "missed, with an error in a change of 21% (23% among films), against a bar of 11% and 64% for predicting no change", "least_change_taken_as_resolved": "26%"}, "refractive index": {"bar": "missed, with an error in a change of 4.1% among films, against a bar of 3.5% and 19% for predicting no change", "least_change_taken_as_resolved": "7%"}, "dielectric constant κ": {"bar": "missed, with an error in a change of 37% (45% among films), against a bar of 15% and 90% for predicting no change", "least_change_taken_as_resolved": "57%"}, "Tauc gap": {"bar": "missed, with an error in a change of 23%, against a bar of 9% and 39% for predicting no change", "least_change_taken_as_resolved": "26%"}, "mean bond length": {"bar": "missed, with an error in a change of 2.7% among films, against a bar of 2% and 22% for predicting no change", "least_change_taken_as_resolved": "4%"}, "mean coordination number": {"bar": "missed, with an error in a change of 13% (15% among films), against a bar of 10% and 69% for predicting no change", "least_change_taken_as_resolved": "17%"}}}, "density_g_per_cm3": {"mean": 4.837, "standard_error": 0.045, "cells": 6}, "youngs_modulus_gpa": {"mean": 66.544, "standard_error": 2.445, "cells": 6}, "refractive_index": {"mean": 1.848, "standard_error": 0.013, "cells": 4}, "static_dielectric_constant": {"mean": 14.341, "standard_error": 0.236, "cells": 4}, "tauc_gap_ev": {"mean": 5.607, "standard_error": 0.034, "cells": 4}, "mean_coordination": {"mean": 5.991, "standard_error": 0.062, "cells": 6}, "mean_bond_length_angstrom": {"mean": 2.352, "standard_error": 0.007, "cells": 6}, "formation_energy_ev_per_atom": {"mean": -3.412, "standard_error": 0.008, "cells": 6}, "reuss_lower_bound_on_youngs_modulus_gpa": 60.131, "neighbours": {"Ba": {"O": {"number": 7.464, "median_distance_angstrom": 2.789}}, "La": {"O": {"number": 7.214, "median_distance_angstrom": 2.507}}, "O": {"Ba": {"number": 1.384, "median_distance_angstrom": 2.789}, "La": {"number": 0.815, "median_distance_angstrom": 2.507}, "Si": {"number": 0.742, "median_distance_angstrom": 1.632}, "Zr": {"number": 0.78, "median_distance_angstrom": 2.099}}, "Si": {"O": {"number": 4.0, "median_distance_angstrom": 1.632}}, "Zr": {"O": {"number": 5.686, "median_distance_angstrom": 2.099}}}, "spectrum": {"note": "Near and below the gap it includes the defect states that so fast a quench leaves.", "photon_energy_ev": [4.6, 5.1, 5.6, 6.1, 6.6, 7.1, 7.6, 8.1, 8.6], "epsilon_2": [0.0, 0.002, 0.045, 0.302, 1.107, 2.218, 2.863, 3.12, 3.294]}, "notes_on_the_results": {"remarks": ["HSE06's highest filled and lowest empty levels at Γ, which may be a defect's, lie 5.10, 5.06, 5.20, 5.35 eV apart in the cells. It puts the six levels on each side of the gap 1.13 eV further apart, on average, than r²SCAN does.", "Tauc's line is fitted to the cells' mean r²SCAN spectrum of independent electrons, raised by that much, where α is 30,000 to 200,000 cm⁻¹. α first reaches 10,000 cm⁻¹ at 5.75 eV and 100,000 cm⁻¹ at 6.40 eV.", "The cells' own indices are 1.861, 1.826, 1.826, 1.878, and those cells' mean density is 4.859 g/cm³."]}, "run_times": ["melt and quench on the learned potential PET-MAD-S 1.6 (with VASP's single points, to correct its pressure), 6 runs (97 to 104 atoms): 3,847 to 7,412 s each on 4 vCPUs (AMD EPYC, Intel Xeon).", "r²SCAN+rVV10 relaxation in VASP, 6 runs (97 to 104 atoms): 471 to 2,283 s each on 16 vCPUs (AMD EPYC, Intel Xeon).", "r²SCAN response to a field in VASP, 4 runs (97 to 104 atoms): 1,619 to 5,652 s each on 16 vCPUs (AMD EPYC, Intel Xeon).", "r²SCAN+rVV10 force constants in VASP, 4 runs (97 to 104 atoms): 1,097 to 1,646 s each on 16 vCPUs (AMD EPYC).", "r²SCAN+rVV10 elastic constants in VASP, 6 runs (97 to 104 atoms): 1,005 to 2,730 s each on 16 vCPUs (AMD EPYC).", "HSE06 levels in VASP, 4 runs (97 to 104 atoms): 403 to 542 s each on 16 vCPUs (AMD EPYC).", "r²SCAN optical spectrum in VASP, 4 runs (97 to 104 atoms): 1,519 to 3,029 s each on 16 vCPUs (AMD EPYC, Intel Xeon)."]}